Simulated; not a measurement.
{"formula": "K4U3TiN8", "space_group": "C2", "property": "refractive index and optical absorption", "method": {"name": "r²SCAN by independent particles, moved to HSE06's gap, without excitons, local fields, phonons or spin–orbit coupling", "program": "dft", "known_error": "We have no test on magnets, and in our tests on 54 other crystals with direct gaps over 1.2 eV, it missed the refractive index measured below the gap by 3% on average."}, "notes": ["Spin–orbit coupling, which is left out, splits a partly filled f shell, and may change the gap and this spectrum markedly.", "The onsets share the error of HSE06's gap. We have no test on such magnets, and in our tests on four magnetic dioxides of actinides HSE06 missed the measured gap by 0.3 eV on average.", "The remaining notes are on the crystal's structure and ground state.", "A partly filled 5f shell has several states in r²SCAN, and a calculation can end in one that is up to 0.1 eV per atom above the lowest, with another gap and another ranking of the magnetic orders. An order of the 5f electrons can distort a crystal far more here than it really does: in our tests it strained a cubic one by 3.5%. In our tests against measurement, r²SCAN bound U₂N₃ too strongly, by 0.12 to 0.15 eV per atom, though it had UN's formation energy right.", "The ground state's moments on uranium are the spins alone, without the orbital moments that spin–orbit coupling brings. The real moments on uranium, and their order, may be quite different, or they may vanish.", "r²SCAN puts the filled 5f levels of uranium too high and the empty ones too low, so the real gap may be much wider than r²SCAN's.", "The ground state's two gaps alone don't show whether spin–orbit coupling has inverted the bands.", "With spin–orbit coupling a gap in r²SCAN is usually too narrow, unless the bands are inverted, so it needn't be nearer the real one than the gap without.", "r²SCAN can choose the wrong magnetic order, or give one to a crystal that really has none."], "caution": "Some of these results are doubtful; see the notes after them.", "values": {"refractive_index_at_long_wavelengths": 2.38, "electronic_permittivity": 5.68, "refractive_index_at_589_nm": 2.55, "refractive_index_at_589_nm_by_polarisation": {"perpendicular to the ab plane": 2.15, "along b": 2.65, "along a": 2.8}, "birefringence_at_long_wavelengths": 0.483, "birefringence_at_589_nm": 0.652, "abbe_number": null, "onset_of_direct_absorption_at_1_per_μm_eV": 2.59, "onset_above_band_gap_eV": 0.04, "onset_of_direct_absorption_at_10_per_μm_eV": 2.59, "direct_absorption_at_589_nm_per_μm": 0, "efficiency_of_an_ideal_solar_cell_0.5_μm_thick_by_direct_absorption_percent": 9.3}, "structure": {"cell": {"a": 11.877, "b": 6.961, "c": 7.504, "beta": 122.31}, "sites": [["K", "2a", 0, 0, 0], ["K", "2a", 0, 0.4891, 0], ["K", "4c", 0.2443, 0.7641, 0.994], ["U", "2b", 0, 0.5123, 0.5], ["U", "4c", 0.2465, 0.7566, 0.4947], ["Ti", "2b", 0, 0.0478, 0.5], ["N", "4c", 0.0213, 0.251, 0.3399], ["N", "4c", 0.0302, 0.7274, 0.3246], ["N", "4c", 0.2096, 0.0103, 0.652], ["N", "4c", 0.2187, 0.5111, 0.6648]], "relaxed_in": "r²SCAN", "starting_structure": "a calculated one from the Alexandria database"}, "ground_state": {"method": "r²SCAN", "program": "dft", "energy_above_hull_meV_per_atom": 35, "magnetic_order": "antiferromagnetic", "kind_of_order_is_decided_in_this_method": false}, "notes_on_the_results": {"notes": ["Every transition is moved up by 1.98 eV, which makes the least direct gap 2.59 eV, as in HSE06. The band gap in HSE06 is 2.55 eV, and without phonons nothing is absorbed between the two. The calculated cell, of 32 atoms, is nearly 8 copies of a smaller one, whose bands it folds together, so the least direct gap here may be an indirect gap of that smaller cell.", "The transition across r²SCAN's least direct gap is weak: its Kane energy 2|p|²/m is 0.02 eV, as a mean over polarisations. No transition at that point up to 3.0 eV higher has a mean Kane energy of 1 eV. But absorption is strong just above that gap, so the transition across the least direct gap doesn't describe the edge.", "The polarisations' onsets lie close together: their spread, from where one reaches 1 per μm to where all do, is 0.02 eV.", "Up to 10 eV, the mean ε₂, smoothed by 0.1 eV, has peaks of 0.63 at 3.1 eV and 6.9 at 5.8 eV.", "The mean index rises by 0.5503 from 656 to 486 nm, for an Abbe number of 2.8, which doesn't count, since the crystal absorbs at or near those wavelengths.", "Sunlight (AM1.5G) offers 5.6 mA/cm² above the band gap of 2.55 eV, of which a film 500 nm thick on a mirror, with no reflection at its front, absorbs 4.5. With only the radiative loss of a perfect absorber with that gap, a film's efficiency would be 9.3%. That is as uncertain as the absorption near the edge.", "The shift exceeds the gap that it corrects, so the strength of the absorption near the edge is uncertain. Where that absorption is strong, the index is uncertain too, even at long wavelengths. In a magnet one shift for all transitions is crude, and those within an ion's own shell, which colour many such crystals, are missing. With uranium, spin–orbit coupling could lower the edge by anything from almost nothing to about 1.2 eV, and no value from this spectrum is corrected for that. If p, d or f levels of uranium form a band edge, spin–orbit coupling mixes them, which can brighten a weak or forbidden transition, though not one that parity forbids. r²SCAN misplaces the f levels of uranium, so the transitions from or to them are unreliable.", "The remaining notes are on the crystal's structure and ground state.", "The crystal's relaxation began in space group R-3m with 16 atoms in the primitive cell, and didn't keep that symmetry.", "Against the structure on which the magnetic orders were first compared, the lowest one's relaxation strains the crystal by up to 1.8% and shifts atoms by up to 0.29 Å."]}, "run_times": {"this_property": ["HSE06 single point with band energies, 2 runs (32 atoms, 15 k-points, bands at 5 k-points, spin-polarised): 20 to 21 min each on 16 vCPUs (Intel Xeon).", "PBEsol+U single point, 2 runs (32 atoms, 9 k-points, spin-polarised): 70 to 92 s each on 4 vCPUs (Intel Xeon).", "PBEsol+U search for the lowest filling of the orbitals (32 atoms, 9 k-points, spin-polarised, light settings): 3.1 min on 4 vCPUs (Intel Xeon).", "r²SCAN single point with independent-particle optics (32 atoms, 512 k-points, 189 empty bands, k·p interpolation between the k-points, spin-polarised): 1.9 h on 32 vCPUs (Intel Xeon).", "r²SCAN single point with independent-particle optics (32 atoms, 512 k-points, 1 k-point for the optics, 125 empty bands, spin-polarised): 21 min on 16 vCPUs (Intel Xeon).", "Together these used 77 vCPU-hours."]}}